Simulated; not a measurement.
{"formula": "C6H16B10", "space_group": "P-1", "property": "electric field gradients and quadrupole couplings", "method": {"name": "r²SCAN+rVV10", "program": "dft", "known_error": "In our tests on 74 crystals, 83 quadrupole couplings of various elements lay typically 10% from the measured ones, and within 25% four times in five, though small ones can be far off."}, "notes": ["The gradients are for atoms at rest. Vzz is the tensor's principal value of largest size. A coupling is the size of eQVzz/h, for the isotope's tabulated quadrupole moment Q (Stone, IAEA, INDC(NDS)-0833, 2021). A site's number counts its element's sites in the structure's order.", "Our tests had no ²H. Where water or a CH₃, NH₃ or NH₄ group turns, a measured coupling is an average, and can be far smaller.", "The remaining notes are on the crystal's structure and ground state.", "In a crystal of molecules, the gap in r²SCAN+rVV10 was typically 35 to 45% narrower than by G₀W₀ in our tests."], "caution": "Some of these results are doubtful; see the notes after them.", "values": {"sites": {"C1": {"Vzz_1e21_V_per_m2": -2.33, "asymmetry": 0.38}, "C2": {"Vzz_1e21_V_per_m2": 2.08, "asymmetry": 0.79}, "C3": {"Vzz_1e21_V_per_m2": 0.94, "asymmetry": 0.48}, "C4": {"Vzz_1e21_V_per_m2": -1.84, "asymmetry": 0.98}, "C5": {"Vzz_1e21_V_per_m2": 1.79, "asymmetry": 0.32}, "C6": {"Vzz_1e21_V_per_m2": 1.83, "asymmetry": 0.85}, "H1": {"Vzz_1e21_V_per_m2": 2.9, "asymmetry": 0.06, "isotope": "2H", "quadrupole_coupling_size_MHz": 0.201, "highest_NQR_line_MHz": 0.153}, "H2": {"Vzz_1e21_V_per_m2": 2.04, "asymmetry": 0.02, "isotope": "2H", "quadrupole_coupling_size_MHz": 0.141, "highest_NQR_line_MHz": 0.107}, "H3": {"Vzz_1e21_V_per_m2": 2.04, "asymmetry": 0.03, "isotope": "2H", "quadrupole_coupling_size_MHz": 0.141, "highest_NQR_line_MHz": 0.107}, "H4": {"Vzz_1e21_V_per_m2": 2.76, "asymmetry": 0.03, "isotope": "2H", "quadrupole_coupling_size_MHz": 0.191, "highest_NQR_line_MHz": 0.145}, "H5": {"Vzz_1e21_V_per_m2": 2.71, "asymmetry": 0.04, "isotope": "2H", "quadrupole_coupling_size_MHz": 0.187, "highest_NQR_line_MHz": 0.142}, "H6": {"Vzz_1e21_V_per_m2": 2.03, "asymmetry": 0.01, "isotope": "2H", "quadrupole_coupling_size_MHz": 0.14, "highest_NQR_line_MHz": 0.105}, "H7": {"Vzz_1e21_V_per_m2": 2.82, "asymmetry": 0.03, "isotope": "2H", "quadrupole_coupling_size_MHz": 0.195, "highest_NQR_line_MHz": 0.148}, "H8": {"Vzz_1e21_V_per_m2": 2.77, "asymmetry": 0.03, "isotope": "2H", "quadrupole_coupling_size_MHz": 0.191, "highest_NQR_line_MHz": 0.145}, "H9": {"Vzz_1e21_V_per_m2": 2.06, "asymmetry": 0.03, "isotope": "2H", "quadrupole_coupling_size_MHz": 0.142, "highest_NQR_line_MHz": 0.108}, "H10": {"Vzz_1e21_V_per_m2": 2.71, "asymmetry": 0.04, "isotope": "2H", "quadrupole_coupling_size_MHz": 0.187, "highest_NQR_line_MHz": 0.142}, "H11": {"Vzz_1e21_V_per_m2": 2.06, "asymmetry": 0.0, "isotope": "2H", "quadrupole_coupling_size_MHz": 0.142, "highest_NQR_line_MHz": 0.107}, "H12": {"Vzz_1e21_V_per_m2": 2.04, "asymmetry": 0.02, "isotope": "2H", "quadrupole_coupling_size_MHz": 0.141, "highest_NQR_line_MHz": 0.107}, "H13": {"Vzz_1e21_V_per_m2": 2.05, "asymmetry": 0.02, "isotope": "2H", "quadrupole_coupling_size_MHz": 0.142, "highest_NQR_line_MHz": 0.107}, "H14": {"Vzz_1e21_V_per_m2": 2.01, "asymmetry": 0.01, "isotope": "2H", "quadrupole_coupling_size_MHz": 0.139, "highest_NQR_line_MHz": 0.105}, "H15": {"Vzz_1e21_V_per_m2": 2.04, "asymmetry": 0.01, "isotope": "2H", "quadrupole_coupling_size_MHz": 0.141, "highest_NQR_line_MHz": 0.106}, "H16": {"Vzz_1e21_V_per_m2": 2.03, "asymmetry": 0.02, "isotope": "2H", "quadrupole_coupling_size_MHz": 0.14, "highest_NQR_line_MHz": 0.106}, "B1": {"Vzz_1e21_V_per_m2": -1.54, "asymmetry": 0.59, "Vzz_axis": "towards a neighbouring H", "isotope": "11B", "quadrupole_coupling_size_MHz": 1.51, "highest_NQR_line_MHz": 0.796}, "B2": {"Vzz_1e21_V_per_m2": -1.97, "asymmetry": 0.36, "Vzz_axis": "at 16° to the line to its nearest atom, an H", "isotope": "11B", "quadrupole_coupling_size_MHz": 1.93, "highest_NQR_line_MHz": 0.988}, "B3": {"Vzz_1e21_V_per_m2": -1.2, "asymmetry": 0.31, "Vzz_axis": "towards a neighbouring H", "isotope": "11B", "quadrupole_coupling_size_MHz": 1.17, "highest_NQR_line_MHz": 0.596}, "B4": {"Vzz_1e21_V_per_m2": -1.56, "asymmetry": 0.56, "Vzz_axis": "towards a neighbouring H", "isotope": "11B", "quadrupole_coupling_size_MHz": 1.53, "highest_NQR_line_MHz": 0.803}, "B5": {"Vzz_1e21_V_per_m2": -1.54, "asymmetry": 0.6, "Vzz_axis": "towards a neighbouring H", "isotope": "11B", "quadrupole_coupling_size_MHz": 1.51, "highest_NQR_line_MHz": 0.8}, "B6": {"Vzz_1e21_V_per_m2": -1.19, "asymmetry": 0.02, "Vzz_axis": "towards a neighbouring H", "isotope": "11B", "quadrupole_coupling_size_MHz": 1.16, "highest_NQR_line_MHz": 0.582}, "B7": {"Vzz_1e21_V_per_m2": -1.93, "asymmetry": 0.38, "Vzz_axis": "at 16° to the line to its nearest atom, an H", "isotope": "11B", "quadrupole_coupling_size_MHz": 1.9, "highest_NQR_line_MHz": 0.971}, "B8": {"Vzz_1e21_V_per_m2": -1.18, "asymmetry": 0.29, "Vzz_axis": "towards a neighbouring H", "isotope": "11B", "quadrupole_coupling_size_MHz": 1.16, "highest_NQR_line_MHz": 0.59}, "B9": {"Vzz_1e21_V_per_m2": -1.54, "asymmetry": 0.6, "Vzz_axis": "towards a neighbouring H", "isotope": "11B", "quadrupole_coupling_size_MHz": 1.51, "highest_NQR_line_MHz": 0.798}, "B10": {"Vzz_1e21_V_per_m2": -1.27, "asymmetry": 0.06, "Vzz_axis": "towards a neighbouring H", "isotope": "11B", "quadrupole_coupling_size_MHz": 1.25, "highest_NQR_line_MHz": 0.625}}}, "structure": {"cell": {"a": 6.937, "b": 7.784, "c": 11.476, "alpha": 75.28, "beta": 85.73, "gamma": 69.1}, "sites": [["C", "2i", 0.015, 0.2699, 0.1756], ["C", "2i", 0.0514, 0.3609, 0.2511], ["C", "2i", 0.1343, 0.6571, 0.927], ["C", "2i", 0.1532, 0.0661, 0.2059], ["C", "2i", 0.217, 0.2423, 0.3455], ["C", "2i", 0.2914, 0.0463, 0.321], ["H", "2i", 0.0307, 0.4903, 0.7533], ["H", "2i", 0.0479, -0.0256, 0.6078], ["H", "2i", 0.0573, 0.1215, 0.8226], ["H", "2i", 0.055, 0.6803, 1.0107], ["H", "2i", 0.1574, 0.2378, 0.4368], ["H", "2i", 0.1656, 0.592, 0.411], ["H", "2i", 0.2206, 0.5062, 0.9388], ["H", "2i", 0.2438, 0.7323, 0.9128], ["H", "2i", 0.2546, 0.977, 0.0111], ["H", "2i", 0.3434, 0.297, 0.3384], ["H", "2i", 0.3119, 0.2447, 0.8677], ["H", "2i", 0.3289, 0.0815, 0.6442], ["H", "2i", 0.3588, 0.8199, 0.5223], ["H", "2i", 0.369, 0.5611, 0.1659], ["H", "2i", 0.3709, 0.4768, 0.6185], ["H", "2i", 0.4427, 0.18, 0.1315], ["B", "2i", 0.1026, 0.865, 0.2158], ["B", "2i", 0.1034, 0.9455, 0.3459], ["B", "2i", 0.2324, 0.7061, 0.3511], ["B", "2i", 0.29, 0.9241, 0.116], ["B", "2i", 0.3474, 0.8297, 0.4183], ["B", "2i", 0.3487, 0.6906, 0.2085], ["B", "2i", 0.4089, 0.0419, 0.1833], ["B", "2i", 0.4635, 0.1982, 0.811], ["B", "2i", 0.4655, 0.1112, 0.6815], ["B", "2i", 0.5006, 0.6682, 0.3341]], "relaxed_in": "r²SCAN+rVV10", "starting_structure": "a measured one from the Crystallography Open Database"}, "ground_state": {"method": "r²SCAN+rVV10", "program": "dft", "energy_above_hull_meV_per_atom": 102, "magnetic_order": "none"}, "notes_on_the_results": {"notes": ["By Löwdin's projections, B2's p orbital along the axis of Vzz holds 0.99 electrons, and the two across it 0.63 each on average; B4's p orbital along the axis of Vzz holds 0.99 electrons, and the two across it 0.68 each on average; B7's p orbital along the axis of Vzz holds 0.99 electrons, and the two across it 0.63 each on average. These counts move charge from anions to cations, so they compare only between sites with like neighbours, and to about 0.03 electron. In our tests such counts followed large changes of a gradient, but not always those of about 10%.", "Where the asymmetry is near 1, Vzz's sign and axis say little.", "The remaining notes are on the crystal's structure and ground state.", "Its volume ends 8% smaller than in the measured structure from which it began. The calculation leaves out thermal and zero-point expansion."]}, "run_times": {"this_property": ["r²SCAN+rVV10 single point with electric field gradients (64 atoms, 80 k-points): 23 s on 16 vCPUs (AMD EPYC).", "r²SCAN+rVV10 single point (64 atoms, 80 k-points): 38 s on 16 vCPUs (AMD EPYC).", "Together these used 16 vCPU-minutes."]}}